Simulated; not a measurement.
{"formula": "Rb2PtBr6", "space_group": "Fm-3m", "property": "Bader charges", "method": {"name": "r²SCAN+rVV10, with Bader's analysis of the density", "program": "our DFT code", "known_error": "In our tests on over 100 crystals, our DFT code's and VASP's mean charges of an element differed by 0.01 e in the median, and by about 0.3 e at most, in perchlorates, where our DFT code's match a calculation with all the electrons."}, "notes": ["A Bader charge is not an oxidation state: in a salt it's usually smaller, and in an alloy it also counts how the atoms share the space.", "Our own script averages the atoms' charges, and gives any maximum of the density on a bond between two like atoms of a non-metal or metalloid to those atoms.", "The values leave out spin–orbit coupling.", "The remaining notes are on the crystal's structure and ground state.", "In our tests on compounds of Rh, Ir, Pd, Pt or Au with oxygen or a halogen, the gap in r²SCAN+rVV10 was typically 30 to 50% narrower than HSE06's, which may itself be too wide."], "values": {"mean_charges_e": {"Rb": 0.86, "Pt": 0.66, "Br": -0.4}, "mean_basin_volumes_Å3": {"Rb": 27.6, "Pt": 15.9, "Br": 34.3}}, "structure": {"cell": {"a": 10.348}, "sites": [["Rb", "8c", 0.25, 0.25, 0.25], ["Pt", "4a", 0, 0, 0], ["Br", "24e", 0.2399, 0, 0]], "relaxed_in": "r²SCAN+rVV10", "starting_structure": "a calculated one, made by putting other elements into a structure from the Materials Project or the Crystallography Open Database and relaxing it with the learned potential PET-OMat"}, "ground_state": {"method": "r²SCAN+rVV10", "program": "our DFT code", "energy_above_hull_meV_per_atom": 0, "magnetic_order": "none"}, "run_times": {"this_property": ["Our DFT code, r²SCAN+rVV10 single point with Bader charges (9 atoms, 5×5×5 k-mesh): 25 s on 4 vCPUs (Intel Xeon)."]}}